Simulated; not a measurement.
{"formula": "Ca2Ni4ZnSn3", "space_group": "P-4m2", "property": "plasma frequency and Fermi velocity", "method": {"name": "r²SCAN", "program": "The DFT code and BoltzTraP2 26.3.1", "known_error": "In our tests on 28 metals, its plasma frequencies missed the measured ones by 13% in the median and were mostly too high, most of all in the magnets Fe and FeSn, at 1.7 and 2.6 times the measured."}, "notes": ["BoltzTraP2 interpolated the bands from 660 irreducible k-points. The sums over the Fermi surface are at 300 K, without spin–orbit coupling. The plasma frequency is Drude's, unscreened. All electrons are taken to have one mean free path λ, which isn't calculated. Correlations that make electrons heavier are left out."], "values": {"plasma_frequency_eV": 4.45, "rms_fermi_velocity_1e5_m_per_s": 4.96, "resistivity_times_mean_free_path_1e-16_ohm_m2": 12.7, "lowest_plasma_frequency_eV": 3.65, "highest_plasma_frequency_eV": 4.81, "resistivity_times_mean_free_path_along_best_axis_1e-16_ohm_m2": 10.6, "resistivity_times_mean_free_path_along_worst_axis_1e-16_ohm_m2": 21.1}, "structure": {"cell": {"a": 4.355, "c": 9.966}, "sites": [["Ca", "2g", 0, 0.5, 0.2471], ["Ni", "1a", 0, 0, 0], ["Ni", "1b", 0.5, 0.5, 0], ["Ni", "2g", 0, 0.5, 0.621], ["Zn", "1c", 0.5, 0.5, 0.5], ["Sn", "1d", 0, 0, 0.5], ["Sn", "2g", 0, 0.5, 0.8716]], "relaxed_in": "r²SCAN", "starting_structure": "a calculated one from the Alexandria database"}, "ground_state": {"method": "r²SCAN", "program": "dft", "energy_above_hull_meV_per_atom": 56, "magnetic_order": "none"}, "notes_on_the_results": {"notes": ["The plasma frequency is 4.81 eV in the ab plane and 3.65 along c, with a root mean square of 4.45. On their own k-mesh, these sums have 0.58 states per eV and atom at the Fermi level.", "The resistivity times λ is 10.6 × 10⁻¹⁶ Ω m² in the ab plane and 21.1 along c, with a harmonic mean of 12.7."]}, "run_times": {"this_property": ["r²SCAN single point with band energies (10 atoms, 256 k-points, bands at 50 k-points): 31 s on 4 vCPUs (AMD EPYC).", "r²SCAN single point with band energies, 6 runs (10 atoms, 256 k-points): from 17 s (bands at 276 k-points) to 42 s (bands at 320 k-points) on 16 vCPUs, summing to 3.2 min.", "BoltzTraP2, band interpolation and Boltzmann transport, 4 runs (10 atoms, 8 bands): from 6 s (50 irreducible k-points) to 7 s (660 irreducible k-points) on 4 vCPUs (Intel Xeon), summing to 25 s.", "Together these used 55 vCPU-minutes."]}}